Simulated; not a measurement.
{"formula": "LiNi2P3O10", "space_group": "P2_1/m", "property": "relaxed structure and formation energy", "method": {"name": "r²SCAN+U (U = 2.4 eV on Ni)", "program": "dft", "known_error": "On oxides and halides with a U in our tests, it missed measured formation enthalpies by 0.03 eV per atom and volumes by 1% on average. Its competing phases and elements may have used any of our builds. Put on one zero, their energies agreed within 0.13 meV per atom in nine of ten, but about one magnetic run in fifty ended in another state."}, "notes": ["A learned potential took the relaxation's first steps, and DFT finished it. No distortion of lower symmetry was looked for, except any that an order of spins or orbitals brings, so the crystal may be unstable against one.", "The hull is built from a list of measured and predicted phases of these elements, in the same method. Most of those were relaxed by a learned potential and then loosely by DFT, which in a few left the potential's cell as it was.", "The energies of the metals with a U, and of O₂, F₂ and Cl₂, each have a shift that is fitted to measured formation enthalpies.", "A label such as P1 counts that element's sites, in the structure's order.", "The formation energy is relative to bcc Li, Ni's fitted energy, black P (measured enthalpies usually start from red P or else from white P, which lies higher) and O₂'s fitted energy.", "Our list of phases has no other structure of this formula, so none was compared.", "In our tests on oxides of divalent Mn or Ni, the gap in r²SCAN with a U was mostly too narrow, by up to 1.8 eV.", "r²SCAN+U can choose the wrong magnetic order, or give one to a crystal that really has none."], "structure": {"cell": {"a": 4.588, "b": 8.366, "c": 8.923, "beta": 98.01}, "sites": [["Li", "2a", 0, 0, 0], ["Ni", "4f", 0.0357, 0.0694, 0.3366], ["P", "2e", 0.3322, 0.25, 0.8214], ["P", "2e", 0.4632, 0.25, 0.146], ["P", "2e", 0.6016, 0.25, 0.5347], ["O", "2e", 0.2931, 0.25, 0.4458], ["O", "2e", 0.5538, 0.25, 0.9758], ["O", "2e", 0.5681, 0.25, 0.7104], ["O", "2e", 0.7677, 0.25, 0.2398], ["O", "4f", 0.1593, 0.0977, 0.8123], ["O", "4f", 0.2292, 0.5969, 0.4869], ["O", "4f", 0.2886, 0.0982, 0.1602]], "relaxed_in": "r²SCAN+U (U = 2.4 eV on Ni)", "before_relaxation": {"source": "a measured one from the Crystallography Open Database", "space_group": "P2_1/m", "cell": {"a": 4.576, "b": 8.356, "c": 8.921, "beta": 98.08}, "sites": [["Li", "2a", 0, 0, 0], ["Ni", "4f", 0.0366, 0.0691, 0.3363], ["P", "2e", 0.3331, 0.25, 0.8209], ["P", "2e", 0.4637, 0.25, 0.1452], ["P", "2e", 0.6021, 0.25, 0.5346], ["O", "2e", 0.2926, 0.25, 0.4462], ["O", "2e", 0.5541, 0.25, 0.9756], ["O", "2e", 0.568, 0.25, 0.71], ["O", "2e", 0.77, 0.25, 0.2381], ["O", "4f", 0.16, 0.0985, 0.8107], ["O", "4f", 0.2283, 0.5972, 0.4871], ["O", "4f", 0.2891, 0.0985, 0.1597]]}}, "values": {"formation_energy_eV_per_atom": -2.251, "energy_above_hull_meV_per_atom": 0, "band_gap_eV": 4.38, "gap_is_direct": false, "least_direct_gap_eV": 4.4, "density_g_per_cm3": 3.69, "volume_Å3_per_atom": 10.6, "magnetic_order": "antiferromagnetic", "kind_of_order_is_decided_in_this_method": true, "net_moment_μB_per_formula_unit": 0.0, "dimensions_of_bonding": 3, "is_polar": false, "nearest_neighbours_Å": {"P–O": 1.5, "Li–O": 1.99, "Ni–O": 2.05}, "neighbours": {"Li": "4 O (2 at 1.99 and 2 at 2.08 Å) [LiO₄ square, angles 82 to 98°]", "Ni": "6 O at 2.05 to 2.13 Å [NiO₆ octahedron, angles 80 to 110°]", "P1, P2 and P3": "4 O at 1.50 to 1.63 Å", "O1, O4 and O6": "1 P at 1.52 to 1.53 Å and 2 Ni at 2.05 to 2.13 Å", "O2 and O3": "2 P at 1.57 to 1.63 Å (126 to 142° apart)", "O5 and O7": "1 P at 1.50 to 1.52 Å, 1 Ni at 2.05 to 2.10 Å and 1 Li at 1.99 to 2.08 Å"}, "shortest_distances_of_other_pairs_Å": {"Ni–Ni": 3.02, "Li–Ni": 3.04}, "lowest_mixture_of_other_formulas": [{"formula": "Li2Ni3(P2O7)2", "space_group": "P2_1/c", "share_of_atoms": 0.479, "formation_energy_eV_per_atom": -2.257, "structure_is_from": "the Materials Project"}, {"formula": "LiNiP3O9", "space_group": "P2_12_12_1", "share_of_atoms": 0.292, "formation_energy_eV_per_atom": -2.344, "structure_is_from": "the Materials Project"}, {"formula": "Ni2P2O7", "space_group": "P2_1/c", "share_of_atoms": 0.229, "formation_energy_eV_per_atom": -2.1, "structure_is_from": "the Materials Project"}], "energy_above_that_mixture_meV_per_atom": -4}, "measured": ["Measured at 298 K: a = 4.576 Å, b = 8.356 Å, c = 8.921 Å and β = 98.08° (Erragh et al., Acta Crystallographica C, 1996; COD 2005226). The relaxed volume is 0.4% larger. In the measured cell, the relaxed fractional coordinates put every atom within 0.02 Å of its measured place.", "Measured: volume 10.55 Å³/atom (298 K, diffraction)."], "notes_on_the_results": {"notes": ["The lowest orders that were compared lie within 1 meV per magnetic atom of each other, so in this method the crystal would order only below about 10 K, if at all, unless other pairs of spins couple more strongly.", "Through its 4 O, Li shares edges with 2 Ni, and corners with 4 P. Through its 6 O, Ni shares edges with 1 Li and 2 Ni, and corners with 6 P. Through its 4 O, P1 shares corners with 2 Li, 2 Ni and 2 P (P–O–P 126 to 142°). Through its 4 O, P2 shares corners with 2 Li, 4 Ni and 1 P (P–O–P 126°). Through its 4 O, P3 shares corners with 6 Ni and 1 P (P–O–P 142°).", "The relaxed crystal is itself among the listed phases, one from the Materials Project, and the Materials Project or the COD lists a sample in its space group.", "Occupations of the d shells' natural orbitals, out of 1 for each spin, with U = 2.4 eV on Ni: Ni, majority 1.00 × 5 and minority 1.00 × 3, 0.11 × 2.", "The band gap is indirect, from the zone-boundary point k = (0.5, 0, 0) to Γ. The least direct gap lies at the zone-boundary point k = (0.5, 0, 0). Here k is in the reciprocal axes of the conventional cell."]}, "run_times": {"relaxation_and_ground_state": ["The learned potential PET-OMat, first guess at the structure, which DFT may not use (32 atoms): 12 s on 4 vCPUs (Intel Xeon).", "r²SCAN+U single point, 22 runs (spin-polarised): from 11 s (32 atoms, 32 k-points, light settings) to 79 s (32 atoms, 126 k-points) on 16 vCPUs (AMD EPYC), summing to 7.5 min.", "r²SCAN+U single point (32 atoms, 45 k-points, light settings): 24 s on 4 vCPUs (AMD EPYC).", "r²SCAN+U relaxation (32 atoms, 45 k-points, spin-polarised, 9 steps): 28 s on 16 vCPUs (AMD EPYC).", "r²SCAN+U single point with band energies, 3 runs (32 atoms, 126 k-points, spin-polarised): from 42 s (bands at 35 k-points) to 94 s (bands at 109 k-points) on 16 vCPUs (AMD EPYC), summing to 3.0 min.", "Together these used 3.0 vCPU-hours."]}}